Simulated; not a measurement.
{"formula": "SnSiP", "space_group": "Cmcm", "property": "relaxed structure and formation energy", "method": {"name": "r²SCAN+rVV10", "program": "dft", "known_error": "On layered crystals in our tests, it missed measured formation enthalpies by 0.08 eV per atom and volumes by 1.9% on average. Its competing phases and elements may have used any of our builds. Put on one zero, their energies agreed within 0.13 meV per atom in nine of ten, but about one magnetic run in fifty ended in another state."}, "notes": ["The values with spin–orbit coupling rest on a further run, with no atom moved. All the others leave it out.", "The hull is built from a list of measured and predicted phases of these elements, in the same method. Most of those were relaxed by a learned potential and then loosely by DFT, which in a few left the potential's cell as it was.", "The states at the Fermi level are averaged over about 0.1 eV.", "Our list of phases has no other structure of this formula, so none was compared."], "structure": {"cell": {"a": 3.484, "b": 18.958, "c": 4.129}, "sites": [["Sn", "4c", 0, 0.1958, 0.25], ["Si", "4c", 0, 0.4683, 0.25], ["P", "4c", 0, 0.8939, 0.25]], "relaxed_in": "r²SCAN+rVV10", "before_relaxation": {"source": "a calculated one from the Alexandria database", "space_group": "Cmcm", "cell": {"a": 3.515, "b": 19.097, "c": 4.16}, "sites": [["Sn", "4c", 0, 0.196, 0.25], ["Si", "4c", 0, 0.4684, 0.25], ["P", "4c", 0, 0.8942, 0.25]]}}, "values": {"formation_energy_eV_per_atom": -0.041, "energy_above_hull_meV_per_atom": 74, "cohesive_energy_eV_per_atom": 3.98, "band_gap_eV": 0.0, "states_at_fermi_level_per_eV_per_atom": 0.16, "unenhanced_sommerfeld_coefficient_mJ_per_K2_per_mol_of_atoms": 0.38, "density_g_per_cm3": 4.33, "volume_Å3_per_atom": 22.72, "magnetic_order": "none", "formation_energy_with_spin_orbit_eV_per_atom": -0.038, "band_gap_with_spin_orbit_eV": 0.0, "states_at_fermi_level_with_spin_orbit_per_eV_per_atom": 0.16, "dimensions_of_bonding": 2, "is_polar": false, "nearest_neighbours_Å": {"Si–P": 2.24, "Sn–P": 2.67}, "neighbours": {"Sn": "2 P at 2.67 Å (101° apart) and 6 Sn (4 at 3.39 and 2 at 3.48 Å)", "Si": "2 P at 2.24 Å and 2 Si at 2.39 Å", "P": "2 Si at 2.24 Å (102° apart) and 2 Sn at 2.67 Å [PSi₂Sn₂ tetrahedron, angles 101 to 114°]"}, "lowest_mixture_of_other_formulas": [{"formula": "SiP", "space_group": "Cmc2_1", "share_of_atoms": 0.667, "formation_energy_eV_per_atom": -0.172, "structure_is_from": "the Materials Project"}, {"formula": "Sn", "share_of_atoms": 0.333}], "energy_above_that_mixture_meV_per_atom": 74}, "notes_on_the_results": {"notes": ["DFT reaches this structure both by itself and after a learned potential has taken the relaxation's first steps. No distortion of lower symmetry was looked for, except any that an order of spins or orbitals brings, so the crystal may be unstable against one.", "The strongest bonds, judged by their lengths, form layers, and the shortest contact between those is Sn–Sn at 3.39 Å.", "The formation energy is relative to grey Sn, diamond Si and black P (measured enthalpies usually start from red P or else from white P, which lies higher).", "No moments survive from a start with parallel spins."]}, "run_times": {"relaxation_and_ground_state": ["The learned potential PET-MAD, first guess at the structure, which DFT may not use (6 atoms): 14 s on 4 vCPUs (AMD EPYC).", "r²SCAN+rVV10 single point, 4 runs (6 atoms): from 7 s (240 k-points, light settings) to 13 s (240 k-points, spin-polarised, light settings) on 4 vCPUs (AMD EPYC), summing to 38 s.", "r²SCAN+rVV10 relaxation, 3 runs (6 atoms): from 8 s (384 k-points, 2 steps) to 14 s (384 k-points, 9 steps) on 16 vCPUs (AMD EPYC), summing to 34 s.", "r²SCAN+rVV10 relaxation, 2 runs (6 atoms, 189 k-points): 12 s (5 steps) and 12 s (4 steps) on 4 vCPUs (AMD EPYC).", "r²SCAN+rVV10 single point with band energies (6 atoms, 384 k-points, bands at 292 k-points): 8 s on 16 vCPUs (AMD EPYC).", "r²SCAN+rVV10 single point with density of states (6 atoms, 189 k-points, 1,512-point k-mesh for the density of states): 6 s on 16 vCPUs (AMD EPYC).", "r²SCAN+rVV10+SOC single point with density of states (6 atoms, 189 k-points, 1,512-point k-mesh for the density of states): 12 s on 16 vCPUs (AMD EPYC).", "Together these used 21 vCPU-minutes."]}}